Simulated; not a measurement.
{"formula": "Ca4AgN", "space_group": "Cmcm", "property": "Bader charges", "method": {"name": "r²SCAN+rVV10, with Bader's analysis of the density", "program": "our DFT code", "known_error": "In our tests on over 100 crystals, our DFT code's and VASP's mean charges of an element differed by 0.01 e in the median, and by about 0.3 e at most, in perchlorates, where our DFT code's match a calculation with all the electrons."}, "notes": ["Sites are numbered by element in the order of the structure's list, and are given only where an element's atoms differ by 0.05 e or more.", "A Bader charge is not an oxidation state: in a salt it's usually smaller, and in an alloy it also counts how the atoms share the space.", "Our own script averages the atoms' charges, and gives any maximum of the density on a bond between two like atoms of a non-metal or metalloid to those atoms.", "Electrons between the atoms, as in an electride, count as an atom's unless the density has a maximum there."], "structure": {"cell": {"a": 4.83, "b": 18.996, "c": 6.881}, "sites": [["Ca", "4a", 0, 0, 0], ["Ca", "4c", 0, 0.4153, 0.25], ["Ca", "8f", 0, 0.1759, 0.5034], ["Ag", "4c", 0, 0.5963, 0.25], ["N", "4c", 0, 0.9079, 0.25]], "relaxed_in": "r²SCAN+rVV10", "starting_structure": "a calculated one from the Alexandria database"}, "values": {"mean_charges_e": {"Ca": 1.22, "Ag": -2.79, "N": -2.1}, "charges_of_unlike_sites_e": {"Ca1": 1.32, "Ca2": 1.28, "Ca3": 1.14}, "mean_basin_volumes_Å3": {"Ca": 18.1, "Ag": 64.7, "N": 20.7}}, "ground_state": {"method": "r²SCAN+rVV10", "program": "our DFT code", "energy_above_hull_meV_per_atom": 67, "magnetic_order": "none"}, "run_times": {"this_property": ["Our DFT code, r²SCAN+rVV10 single point with Bader charges (12 atoms, 320 k-points): 22 s on 16 vCPUs (AMD EPYC)."]}}